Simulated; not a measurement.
{"formula": "La3TlC", "space_group": "Pm-3m", "property": "orbital make-up of the electronic states", "method": {"name": "r²SCAN, with Löwdin's projections of the states", "program": "our DFT code", "known_error": "In our tests on 61 crystals, our DFT code and VASP agreed within 0.05 eV on a centre and 1 point on a share nine times in ten, but another choice of orbitals often changes a share by 10 to 60% of itself, and typically moves a centre by 0.1 eV, or by 0.3 for an early metal's d and 0.7 for a metal's p."}, "notes": ["Our DFT code projects the states on free atoms' orbitals, made orthogonal by Löwdin's method, and our own script averages over energy, so counts and shares are approximate.", "A shell's centre is the mean energy of the middle 80% of its filled states, over all its element's atoms, and its marks are the means around their 10% and 90% points. Its count includes its share of the bonds, so a formally empty shell has one too.", "Energies are from the Fermi level, and states are counted down to −12 eV, or −17 for La 5d, Tl 6s, Tl 6p and C 2p. A shell may have gaps between its marks, so its centre is a mean and needn't be a level. Weight in a distant band can pull a mark far out, and the centre too.", "Densities of states are of both spins, and are converged to about 5%, except beside narrow peaks and in dips. Those at the Fermi level are averaged over about 0.1 eV, so beside a steep edge they take in its tail.", "The rest of the states lies in shells that aren't named, such as most elements' outer s, or in no orbital, as between the atoms. Most metals' empty p shells aren't projected on, so their neighbours' counts and shares take in part of that weight.", "The d shell of La is wide enough to take in part of the neighbours' states, so its weight in the filled states and at the Fermi level can be too high.", "The f shell of La is empty in the free atom, so its count is mixed in from other states, and its weight in the filled states and at the Fermi level depends much on the projection.", "These states are calculated without spin–orbit coupling, which would split Tl 6p."], "structure": {"cell": {"a": 5.244}, "sites": [["La", "3c", 0, 0.5, 0.5], ["Tl", "1a", 0, 0, 0], ["C", "1b", 0.5, 0.5, 0.5]], "relaxed_in": "r²SCAN", "starting_structure": "a calculated one from the Materials Project"}, "values": {"filled_shells": {"La 5d": {"electrons_per_atom": 1.9, "centre_eV": null, "lower_mark_eV": null, "upper_mark_eV": -0.4}, "La 4f": {"electrons_per_atom": 0.2, "centre_eV": -1.14, "lower_mark_eV": -4.6, "upper_mark_eV": -0.3}, "Tl 6s": {"electrons_per_atom": 1.4, "centre_eV": -6.05, "lower_mark_eV": -6.3, "upper_mark_eV": -5.8}, "Tl 6p": {"electrons_per_atom": 2.4, "centre_eV": -0.81, "lower_mark_eV": -1.7, "upper_mark_eV": -0.2}, "C 2p": {"electrons_per_atom": 3.1, "centre_eV": -1.66, "lower_mark_eV": -2.8, "upper_mark_eV": -0.6}}, "states_at_the_fermi_level_per_eV_per_atom": 0.55, "mean_states_per_eV_per_atom_in_ranges_from_the_fermi_level": {"−1.5 to 0 eV": 1.07, "−0.3 to 0 eV": 0.62, "0 to 0.3 eV": 0.47, "0 to 1.5 eV": 0.71}, "shares_at_the_fermi_level_percent": {"La 5d": 50, "Tl 6p": 22, "C 2p": 15, "La 4f": 8, "the rest": 5}, "states_at_the_fermi_level_per_eV_per_atom_of_its_element": {"La 5d": 0.46, "La 4f": 0.073, "Tl 6s": 0.006, "Tl 6p": 0.62, "C 2p": 0.42}}, "ground_state": {"method": "r²SCAN", "program": "our DFT code", "energy_above_hull_meV_per_atom": 0, "magnetic_order": "none"}, "notes_on_the_results": {"notes": ["Part of La 5d lies far down, among the s bands, which pull its lower mark down to −7.0 eV, and can pull its centre too, which comes out at −1.62 eV, so neither is given as a value.", "Within 1.5 eV of the Fermi level the density of states, per eV and atom and averaged over about 0.1 eV, is highest (1.67) at −0.90 eV. It stays above half of that from −1.18 to −0.23 eV. Within 1.5 eV of the Fermi level it is lowest (0.41) at +0.30 eV."]}, "run_times": {"this_property": ["Our DFT code, r²SCAN single point with density of states (5 atoms, 7×7×7 k-mesh, 13×13×13 k-mesh for the density of states): 13 s on 4 vCPUs (AMD EPYC)."]}}